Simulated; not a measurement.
{"formula": "MgCoF6", "space_group": "P-31c", "property": "band gap", "method": {"name": "HSE06, without phonons or spin–orbit coupling", "program": "dft", "known_error": "In our tests on 44 magnetic insulators of 3d metals, HSE06 missed the measured gap, mostly an edge of absorption, by 0.7 eV on average, and was usually too wide."}, "notes": ["Whether the gap is direct is judged in the zone of the magnetic cell, which is twice as large as the crystal's primitive cell and folds its bands.", "Excitations within a partly filled d shell can absorb light far below this gap.", "The remaining notes are on the crystal's structure and ground state.", "r²SCAN+U can choose the wrong magnetic order, or give one to a crystal that really has none."], "caution": "The crystal's structure or ground state is in some doubt; see the notes after the results.", "values": {"band_gap_eV": 3.53, "gap_type": "indirect, but nearly direct", "least_direct_gap_eV": 3.54, "sizes_of_the_largest_moments_within_atomic_spheres_μB": {"Co": 0.91}}, "structure": {"cell": {"a": 4.778, "c": 8.826}, "sites": [["Mg", "2c", "1/3", "2/3", 0.25], ["Co", "2b", 0, 0, 0], ["F", "12i", 0.0137, 0.3122, 0.1165]], "relaxed_in": "r²SCAN+U (U = 2.3 eV on Co)", "starting_structure": "a calculated one from the Alexandria database"}, "ground_state": {"method": "r²SCAN+U", "program": "dft", "energy_above_hull_meV_per_atom": 11, "band_gap_eV": 1.92, "magnetic_order": "antiferromagnetic"}, "notes_on_the_results": {"notes": ["The remaining notes are on the crystal's structure and ground state.", "The crystal lies 11 meV per atom above another structure of this formula, one from the Materials Project in space group R-3."]}, "run_times": {"this_property": ["HSE06 single point with band energies (32 atoms, 24 k-points, bands at 5 k-points, spin-polarised): 2.0 min on 16 vCPUs (AMD EPYC)."]}}